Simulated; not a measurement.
{"formula": "RbErP2O7", "space_group": "P2_1/c", "property": "band gap under pressure", "method": {"name": "r²SCAN, from cells of slightly less and more volume with the shape and atoms relaxed, at 0 K", "program": "our DFT code", "known_error": "In our tests of r²SCAN on nine mostly stiff crystals without moments, the gap's dE/d ln V was on average 1.0 eV from the measured one and its dE/dP 7 meV per GPa, though a soft crystal's error per GPa can be many times that; none of those tests used our PAW files with 4f in the core."}, "notes": ["With 4f held in the core, the band edges are those of the other electrons, and the real crystal may have a 4f level between them.", "The remaining notes are on the crystal's structure and ground state.", "Er is calculated as trivalent, with its 4f electrons held in the core, so their moment and levels are left out. Its PAW file is pslibrary's, regenerated with an added f projector that was set by agreement with VASP.", "The gap in r²SCAN is usually too narrow, but the 4f levels that are left out, above all Pr's and Tb's, can really lie inside a wide gap, and make the real one narrower still."], "values": {"gap_slope_with_pressure_meV_per_GPa": 101, "gap_slope_with_log_volume_eV": -3.57, "least_direct_gap_slope_with_log_volume_eV": -5.17, "hydrostatic_bulk_modulus_GPa": 35.3}, "structure": {"cell": {"a": 7.713, "b": 10.877, "c": 8.665, "beta": 105.56}, "sites": [["Rb", "4e", 0.1872, 0.1787, 0.0606], ["Er", "4e", 0.2339, 0.5971, 0.253], ["P", "4e", 0.1298, 0.6006, 0.8178], ["P", "4e", 0.4362, 0.6377, 0.6877], ["O", "4e", 0.0079, 0.5027, 0.7185], ["O", "4e", 0.077, 0.7286, 0.7497], ["O", "4e", 0.1402, 0.5925, 0.9934], ["O", "4e", 0.3295, 0.5706, 0.8022], ["O", "4e", 0.3301, 0.6097, 0.5173], ["O", "4e", 0.3784, 0.0792, 0.767], ["O", "4e", 0.4482, 0.7266, 0.2303]], "relaxed_in": "r²SCAN", "starting_structure": "a calculated one from the Materials Project"}, "ground_state": {"method": "r²SCAN", "program": "our DFT code", "energy_above_hull_meV_per_atom": 0, "band_gap_eV": 5.82, "magnetic_order_without_4f_moments": "none"}, "notes_on_the_results": {"notes": ["With 2% less and more volume (steps of 0.02 in ln V), and the shape and atoms relaxed, the pressure changes by +0.74 and −0.67 GPa, which is a bulk modulus of 35.3 GPa. Each 1% of volume changes a by 0.57%, b by 0.22% and c by 0.30%, and the angles too.", "The r²SCAN gap changes by +72 meV when squeezed and by −71 meV when stretched, so dE/d ln V is −3.57 eV and dE/dP is 101.3 meV per GPa.", "The least direct gap changes by +104 meV when squeezed and by −103 meV when stretched, so its dE/d ln V is −5.17 eV and its dE/dP is 146.5 meV per GPa."]}, "run_times": {"this_property": ["Our DFT code, r²SCAN relaxation in a fixed cell, 7 runs (44 atoms, 60 k-points): from 51 s (4 steps) to 1.7 min (6 steps) on 16 vCPUs (AMD EPYC), summing to 8.1 min.", "Our DFT code, r²SCAN single point with band energies, 3 runs (44 atoms, 16 k-points, bands at 57 k-points): 32 to 37 s each on 16 vCPUs (AMD EPYC), summing to 1.7 min.", "Together these used 2.6 vCPU-hours."]}}